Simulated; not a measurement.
{"formula": "NH4AuWSe4", "space_group": "I-4", "property": "band gap", "method": {"name": "HSE06, without phonons or spin–orbit coupling, but for the values that name the coupling", "program": "dft", "known_error": "In our tests on 150 semiconductors to which it gave 1 to 4 eV, HSE06 missed the measured gap by 0.3 eV on average, and was up to about 1 eV too narrow in ionic ones."}, "notes": ["HSE06's band edges were sought on its k-mesh, at points where the ground state's bands lie at or near their edges, and where its own levels pointed to a narrower gap. So a place that symmetry doesn't fix is usually taken from those bands, and is only rough.", "The change that spin–orbit coupling makes to the gap is from HSE06 made self-consistent with it.", "Coordinates of k are in the reciprocal axes of the conventional cell."], "structure": {"cell": {"a": 8.268, "c": 5.78}, "sites": [["N", "2a", 0, 0, 0], ["H", "8g", 0.0427, 0.0931, 0.8992], ["Au", "2c", 0, 0.5, 0.25], ["W", "2d", 0, 0.5, 0.75], ["Se", "8g", 0.1229, 0.708, 0.5346]], "relaxed_in": "r²SCAN+rVV10", "starting_structure": "a calculated one from the Open Quantum Materials Database"}, "values": {"band_gap_eV": 1.68, "gap_type": "indirect", "valence_top_at": "near k = (0.5, 0.25, 0.5)", "conduction_bottom_at": "zone-boundary point k = (1, 0, 0)", "least_direct_gap_eV": 2.09, "least_direct_gap_at": "near k = (1, 0, 0.25)", "band_gap_with_spin_orbit_eV": 1.64, "least_direct_gap_with_spin_orbit_eV": 2.04}, "ground_state": {"method": "r²SCAN+rVV10", "program": "dft", "energy_above_hull_meV_per_atom": 45, "band_gap_eV": 1.19, "band_gap_with_spin_orbit_eV": 1.16, "magnetic_order": "none"}, "run_times": {"this_property": ["HSE06 single point with band energies, 3 runs (11 atoms): from 10 s (3×3×3 k-mesh, bands at 3 k-points) to 57 s (5×5×5 k-mesh, bands at 6 k-points) on 16 vCPUs (Intel Xeon), summing to 1.7 min.", "HSE06+SOC single point with band energies (11 atoms, 3×3×3 k-mesh, bands at 3 k-points): 2.5 min on 16 vCPUs (Intel Xeon).", "Together these used 68 vCPU-minutes."]}}